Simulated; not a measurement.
{"property": "formation energy and charge levels of a defect in a 2D semiconductor or insulator", "host": "monolayer InSe (GaSe type)", "formula": "InSe", "defect": "an adatom of Br", "symbol": "Br_ad", "series": ["Adatoms on monolayer InSe, with what is put in changing", "Monolayers with Br as an adatom, with the host changing"], "method": "Plane-wave PAW DFT in our DFT code, on a free-standing monolayer that repeats only in its plane, with no symmetry and no vibrations. r²SCAN+rVV10 made 106 rough relaxations in a cell of 36 sites at one k-point, from different sites, remade bonds, random moves and net spins, and from the lowest neutral shapes among 120 relaxations in a learned potential. The search had no starts from the learned potential PET-MAD. In 3,051 other cases its starts gave a neutral form over 0.1 eV (4% of a typical gap) below the other first starts' in 1.0%, and such a form of another defect in 2.4%. That test covered only neutral states. r²SCAN+rVV10 relaxed the lowest few at each charge in the main cell of 144 sites at Γ, and HSE06, which has no dispersion here, relaxed the lowest few of those, and each charge's shape at the next. r²SCAN+rVV10 also tried HSE06's lowest. rev-vdW-DF2 relaxed only r²SCAN+rVV10's lowest, or failing that HSE06's. Each of these three functionals has its own lattice, which is held. Forces were brought under 0.025 eV/Å. The charges from −2 to +2 were tried. The screened hybrid is a single point on HSE06's structure. It is r²SCAN with a share of exact exchange that follows the sheet's calculated screening, from 14% at short range to 100% at long range. Spin–orbit coupling is only in the values that name it, which are single points with any moment along the normal. Each listed charge's lowest state in the main cell was tested by our DFT code's search for lower electronic states. A charged cell is corrected to a lone defect by our own form of the dielectric-slab correction (after Komsa and others, Phys. Rev. X 4, 031044), with r²SCAN+rVV10's static polarisabilities and the far atoms' potentials.", "lab_check_and_known_error": "This kind missed its lab check for levels, sites and ionisation energies, and passed it for the type of doping. The levels were measured by tunnelling in Mo and W dichalcogenides on substrates, while these sheets are free, and are themselves uncertain by 0.1 to 0.35 eV. With spin–orbit shifts added, HSE06's one-electron levels missed 21 measured depths by 0.30 eV on average (14% of the gap, against a mark of 10%), mostly by being shallower, and ordered 87% of clearly different pairs rightly. Its charge transition levels missed 12 by 0.29 eV (15%), the screened hybrid's by 0.27 (14%), and both ordered only 55% rightly. HSE06 had the measured type of doping in 24 of 26 cases, and the site, shape or spin in 10 of 14, some of them measured on thicker crystals, and two hosts' ionisation energies missed by 3% on average. Before doubtful measurements were set aside those were 25 of 29, 10 of 15 and, for three hosts, 6%. No formation energy was checked against a measurement. In r²SCAN+rVV10, and mostly in Mo and W dichalcogenides, a cell about twice as large moved formation energies and levels by 0.02 eV on average (under 1% of the mean energy or gap), though a shallow carrier's can move by 0.2. In that functional VASP repeated 49 formation energies to 0.02 eV on average (0.7% of their mean size), and 99 levels to under 0.01 eV (0.3% of the gap). In 59 cases from across this kind, a search with three times the starts found an HSE06 state that was over 0.1 eV lower (4% of a typical gap) at 10 of 195 charges, by up to 0.85 eV, though at none in a Mo or W dichalcogenide.", "definitions": "A defect counts as named while its guests stay near their sites and no other atom leaves its own by most of a bond. Other defects of the same atoms, such as swaps, weren't searched in full. Charge transition levels are thermodynamic, between the lowest shapes and spins found at each charge, and include the weakly screened energy of charging a sheet in vacuum. Of the band gaps, only the screened hybrid's and G₀W₀'s have that energy too, so a level just beyond another method's edge (a negative depth) can be inside a free sheet's gap. The screened hybrid's depths can be a few tenths of an eV too large, as its gap is mostly wider than G₀W₀'s and lacks spin–orbit coupling. A substrate or a dielectric would narrow the gap, and make donors and acceptors shallower. A carrier spreads over the cell if its mean weight on the outer half of the atoms is over 60% of that on all. A charge that is only such a carrier isn't counted, and a method that doesn't hold a charge has no value for its levels. A defect that is positive at mid-gap acts as a donor, and one that is negative as an acceptor, while a neutral one may still be a deep trap. There two charges are given where a level lies within 0.1 eV, and a neutral defect's spread carrier counts as given up. The screening length is 2π times the in-plane polarisability. One-electron levels are Kohn–Sham eigenvalues above that method's valence band, aligned by the far atoms with no charge correction. They're among the ten bands on either side of the last filled one, less those that spread over the cell. Without spin or spin–orbit coupling each holds two electrons. HSE06's solid reservoirs have r²SCAN+rVV10's cells, which are scaled to its own minimum unless they hold layers, chains or molecules. In a limit that is rich in one of the host's elements, the monolayer sets the other's, and no further compound is considered. A method in which the monolayer is unstable against its elements has no such limits. Heights count from the bent sheet, and nearest atoms are in Å from the defect's middle, with z along the normal. Moments are Hirshfeld's. A small v is a vacancy.", "notes": ["At the charge +2, r²SCAN+rVV10 didn't hold a further hole at the defect.", "At the charge -2, r²SCAN+rVV10 didn't hold a further electron at the defect."], "host_values": {"lattice_constants_Å": {"HSE06": [4.039], "r²SCAN+rVV10": [4.007], "rev-vdW-DF2": [4.049]}, "bonds_in_HSE06_Å": {"In–Se": [2.65], "In–In": [2.8]}, "band_gap_eV": {"HSE06": 2.27, "screened hybrid": 3.18, "r²SCAN+rVV10": 2.07, "rev-vdW-DF2": 1.46, "r²SCAN+rVV10 with spin–orbit coupling": 2.05, "G₀W₀ from r²SCAN, on HSE06's structure": 3.02}, "valence_band_from_the_vacuum_eV": {"HSE06": -6.43, "screened hybrid": -6.95, "r²SCAN+rVV10": -6.27, "rev-vdW-DF2": -6.16, "r²SCAN+rVV10 with spin–orbit coupling": -6.24}, "static_screening_length_in_r²SCAN+rVV10_Å": 40.1, "carriers_trapped_by_the_perfect_sheet": {"about": "In the same cells and methods, the sheet with no defect was searched for a pair of holes or of electrons that traps itself, from joined atoms and broken bonds, and in HSE06 for a single carrier, from a few distortions. A positive depth means that they are lower trapped than in the band, and a negative one that the state is metastable. No barrier to trapping was calculated, and none of this was checked against a measurement.", "states": [{"carriers": "a hole", "structure_in_HSE06": "No bond is made or broken. The largest moment is 0.09 μB, on Se.", "transition": "(+1/0)", "above_the_valence_band_eV": {"HSE06": -0.24, "screened hybrid": 0.2}}, {"carriers": "two holes", "structure_in_HSE06": "One In lies 1.09 Å outwards from a site of In, with 3 Se at 2.52 Å. One In lies 1.09 Å outwards from a site of In, with 3 Se at 2.52 Å. Those two sites are 2.80 Å apart, one above the other.", "transition": "(+2/0)", "above_the_valence_band_eV": {"HSE06": -0.41, "screened hybrid": -0.05, "r²SCAN+rVV10": -0.74}}]}, "formation_energy_eV_per_formula_unit": {"HSE06": -1.29, "r²SCAN+rVV10": -1.2, "rev-vdW-DF2": -0.89}}, "formation_energy_when_neutral_eV": {"caution": "Some of these results are doubtful; see the notes after them.", "from solid Br (Cmce)": {"HSE06": 0.31, "r²SCAN+rVV10": 0.43, "rev-vdW-DF2": 0.44}, "notes_on_the_results": {"caution": ["In HSE06 the neutral adatom has moved one of the sheet's atoms 1.8 Å off its site, so this isn't a plain adatom's value."]}}, "energy_released_as_the_free_neutral_atom_joins_the_sheet_eV": {"HSE06": 0.86, "r²SCAN+rVV10": 1.04, "rev-vdW-DF2": 1.11}, "charge_with_the_Fermi_level_at_mid_gap": {"HSE06": "+1", "screened hybrid": "+1", "r²SCAN+rVV10": "+1", "rev-vdW-DF2": "+1"}, "charges_stable_within_the_gap": {"HSE06": [1, 0, -1], "screened hybrid": [1, 0, -1]}, "charge_transition_levels": [{"transition": "(+1/0)", "caution": "Some of these results are doubtful; see the notes after them.", "from_the_vacuum_eV": {"HSE06": -5.08, "screened hybrid": -5.19, "r²SCAN+rVV10": -5.1, "rev-vdW-DF2": -5.19, "r²SCAN+rVV10 with spin–orbit coupling": -5.1}, "above_the_valence_band_eV": {"HSE06": 1.35, "screened hybrid": 1.76, "r²SCAN+rVV10": 1.17, "rev-vdW-DF2": 0.97, "r²SCAN+rVV10 with spin–orbit coupling": 1.14}, "below_the_conduction_band_eV": {"HSE06": 0.92, "screened hybrid": 1.42, "r²SCAN+rVV10": 0.9, "rev-vdW-DF2": 0.49, "r²SCAN+rVV10 with spin–orbit coupling": 0.9}, "notes_on_the_results": {"caution": ["In HSE06 the neutral adatom has moved one of the sheet's atoms 1.8 Å off its site, so this isn't a plain adatom's value."]}}, {"transition": "(0/-1)", "caution": "Some of these results are doubtful; see the notes after them.", "from_the_vacuum_eV": {"HSE06": -4.91, "screened hybrid": -4.97, "r²SCAN+rVV10": -4.92, "rev-vdW-DF2": -5.07, "r²SCAN+rVV10 with spin–orbit coupling": -4.92}, "above_the_valence_band_eV": {"HSE06": 1.52, "screened hybrid": 1.98, "r²SCAN+rVV10": 1.34, "rev-vdW-DF2": 1.09, "r²SCAN+rVV10 with spin–orbit coupling": 1.32}, "below_the_conduction_band_eV": {"HSE06": 0.74, "screened hybrid": 1.2, "r²SCAN+rVV10": 0.73, "rev-vdW-DF2": 0.37, "r²SCAN+rVV10 with spin–orbit coupling": 0.73}, "notes_on_the_results": {"caution": ["In HSE06 the neutral adatom has moved one of the sheet's atoms 1.8 Å off its site, so this isn't a plain adatom's value."]}}], "agreement_of_the_methods": "HSE06, r²SCAN+rVV10 and rev-vdW-DF2 agree on the sign of the formation energy from the elements, and span 0.13 eV, or 30% of the largest. HSE06, screened hybrid, r²SCAN+rVV10 and rev-vdW-DF2 agree on its charge at mid-gap. From the vacuum, the 4 functionals' (+1/0) levels span 0.11 eV, or 5% of HSE06's gap. From the vacuum, the 4 functionals' (0/-1) levels span 0.16 eV, or 7% of HSE06's gap.", "states": [{"charge": 1, "method": "HSE06", "net_spin_μB": 0, "structure": "One In lies 1.56 Å outwards from a site of In, with 1 Br at 2.48 Å and 3 Se at 2.59 (×2) and 2.64 Å. From it, that site's other neighbours are 1 In at 4.50 Å. One Se lies 1.00 Å from the sheet's middle plane, with 4 In at 2.64, 2.71 and 2.90 (×2) Å. One Br lies 2.25 Å outwards and 0.65 Å sideways from a site of Se, with 1 In at 2.48 Å. From it, that site's other neighbours are 2 In at 4.79 Å. Those two sites are 2.64 Å apart. The sheet bends by 0.3 Å across the cell.", "Bader_charges_e": ["In +1.24", "Se -0.90", "Br -0.52"], "one_electron_levels_in_the_gap_eV": {"HSE06": [], "r²SCAN+rVV10 with spin–orbit coupling": ["1.93 (×2): empty", "2.03 (×2): empty"]}, "charge_correction_eV": 0.66, "nearest_atoms": ["In -0.98 0.56 2.99", "Se 0.43 -0.25 0.90", "Br 0.48 -0.28 4.80", "Se -0.99 3.16 2.97", "Se -3.23 -0.72 2.97", "In -0.66 0.38 -1.50", "In 0.96 -3.10 0.96", "In 3.16 0.72 0.96", "Se 2.97 -3.96 2.43", "Se 4.91 -0.59 2.43", "Se 3.07 2.77 2.58", "Se -0.87 -4.05 2.58", "Se 1.19 -0.69 -2.98", "In 1.11 -3.09 -1.82", "In 3.23 0.58 -1.82", "In 1.05 4.07 1.49", "In -3.00 -2.94 1.49", "In -3.06 4.09 1.60"]}, {"charge": 0, "method": "HSE06", "net_spin_μB": 1, "structure": "One In lies 1.81 Å outwards and 0.05 Å sideways from a site of In, with 1 Br at 2.48 Å and 3 Se at 2.60 and 2.62 (×2) Å. From it, that site's other neighbours are 1 In at 4.54 Å. One Se lies 1.15 Å inwards and 0.37 Å sideways from a site of Se, with 3 In at 2.60 and 2.69 (×2) Å. One Br lies 2.91 Å beyond the sheet's outer plane of atoms, leaning from its nearest atom, with 1 In at 2.48 Å. Those two sites are 2.64 Å apart.", "largest_moments_μB": ["In 0.43", "Se 0.15", "Se 0.15", "Se 0.09", "Se 0.08"], "Bader_charges_e": ["In +1.25", "Se -0.89", "Br -0.53"], "one_electron_levels_in_the_gap_eV": {"HSE06": ["0.86: up, filled, 54% on Se, 46% on In", "2.07: down, empty, 50% on In, 50% on Se"], "r²SCAN+rVV10 with spin–orbit coupling": ["0.86: filled", "1.68: empty"]}, "nearest_atoms": ["In -0.86 0.50 3.23", "Se 0.79 -0.46 1.47", "Br -0.14 0.08 5.56", "Se -0.92 3.10 2.91", "Se -3.14 -0.75 2.91", "In 3.24 0.62 1.21", "In 1.09 -3.11 1.21", "In -0.85 0.49 -1.31", "Se 3.11 -4.09 2.59", "Se 5.09 -0.65 2.59", "In 1.11 3.99 1.43", "In -2.90 -2.95 1.43", "Se 3.15 2.82 2.64", "Se -0.87 -4.14 2.64", "In 1.15 -3.06 -1.58", "In 3.23 0.54 -1.58", "In -2.94 4.01 1.46", "In -4.94 0.55 1.46"], "next_states_found": [{"higher_by_eV": {"HSE06": 0.01}, "net_spin_μB": 1, "structure": "One In lies 1.87 Å outwards from a site of In, with 1 Br at 2.50 Å and 3 Se at 2.61 Å. From it, that site's other neighbours are 1 In at 4.72 Å. One Br lies 3.12 Å beyond the sheet's outer plane of atoms, in line with a site of In along the normal, with 1 In at 2.50 Å."}]}, {"charge": -1, "method": "HSE06", "net_spin_μB": 0, "structure": "One In lies 1.72 Å outwards from a site of In, with 1 Br at 2.54 Å and 3 Se at 2.61 Å. From it, that site's other neighbours are 1 In at 3.97 Å. One Br lies 3.00 Å beyond the sheet's outer plane of atoms, in line with a site of In along the normal, with 1 In at 2.54 Å.", "Bader_charges_e": ["In +1.23", "Br -0.59"], "one_electron_levels_in_the_gap_eV": {"HSE06": ["0.01: filled, 64% on Se, 35% on In", "0.08 (×2): filled, 66% on Se, 34% on In", "0.64: filled, 53% on Se, 47% on In"], "r²SCAN+rVV10 with spin–orbit coupling": ["0.03 (×2): filled", "0.09 (×4): filled", "0.63 (×2): filled"]}, "charge_correction_eV": 0.77, "nearest_atoms": ["In 0.00 0.00 3.20", "Br 0.00 0.00 5.74", "In 0.00 0.00 -0.77", "Se 0.00 2.59 2.86", "Se 2.24 -1.30 2.87", "Se -2.24 -1.29 2.86", "In 1.99 -3.48 1.39", "In 4.01 0.01 1.39", "In 2.02 3.47 1.39", "In -4.01 0.01 1.39", "In -1.99 -3.48 1.39", "In -2.02 3.47 1.39"]}], "lowest_neutral_shapes_of_the_search": [{"method": "r²SCAN+rVV10, roughly, in the small cell", "above_the_lowest_eV": 0.0, "net_spin_μB": 1, "structure": "One In lies 1.86 Å outwards and 0.06 Å sideways from a site of In, with 1 Br at 2.49 Å and 3 Se at 2.60 Å. From it, that site's other neighbours are 1 In at 4.58 Å. One Br lies 3.09 Å beyond the sheet's outer plane of atoms, in line with a site of In along the normal, with 1 In at 2.49 Å."}, {"method": "r²SCAN+rVV10, roughly, in the small cell", "above_the_lowest_eV": 0.18, "net_spin_μB": 1, "structure": "One Br lies 2.43 Å beyond the sheet's outer plane of atoms, leaning from its nearest atom, with 1 Se at 2.73 Å."}], "run_times": ["r²SCAN+rVV10 single point in our DFT code (36 atoms): 12 s on 4 vCPUs (AMD EPYC).", "r²SCAN+rVV10 rough relaxations of the search, up to eight in turn, in our DFT code, 20 runs (37 atoms): 121 to 8,870 s each on 4 vCPUs (AMD EPYC 9755).", "relaxations with a learned potential, and not DFT (37 atoms): 10 s on one shared H100.", "r²SCAN+rVV10 single point in our DFT code, 5 runs (144 to 145 atoms): 79 to 333 s each on 16 vCPUs (AMD EPYC, AMD EPYC 9755).", "r²SCAN+rVV10 relaxation in our DFT code, 11 runs (145 atoms): 250 to 13,865 s each on 16 vCPUs (AMD EPYC 9755).", "HSE06 single point in our DFT code (144 atoms): 15 s on one H200.", "HSE06 relaxation in our DFT code, 9 runs (145 atoms): 18 to 45 s each on one H100.", "HSE06 search for a lower electronic state in our DFT code, 4 runs (145 atoms): 48 to 62 s each on one H100.", "r²SCAN+rVV10 search for a lower electronic state in our DFT code, 3 runs (145 atoms): 507 to 869 s each on 16 vCPUs (AMD EPYC 9755, Intel Xeon 6975P-C).", "screened hybrid single point in our DFT code (144 atoms): 53 s on one H200.", "screened hybrid single point with a search for a lower electronic state in our DFT code, 3 runs (145 atoms): 78 to 163 s each on one H100.", "rev-vdW-DF2 single point in our DFT code (144 atoms): 48 s on 16 vCPUs (AMD EPYC).", "rev-vdW-DF2 relaxation with a search for a lower electronic state in our DFT code, 3 runs (145 atoms): 210 to 824 s each on 16 vCPUs (AMD EPYC 9755).", "r²SCAN+rVV10 spin–orbit single point in our DFT code (144 atoms): 18 s on one H200.", "r²SCAN+rVV10 spin–orbit single point with a search for a lower electronic state in our DFT code, 3 runs (145 atoms): 18 to 51 s each on one H100.", "r²SCAN+rVV10 search for a lower electronic state in our DFT code, in which at least one calculation stopped for want of memory (145 atoms): 361 s on 16 vCPUs (AMD EPYC 9755).", "r²SCAN+rVV10 search for a lower electronic state in our DFT code (145 atoms): 17 s on one H100."]}